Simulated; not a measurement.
{"formula": "Ca2WMoO6", "space_group": "C2/m", "property": "Bader charges", "method": {"name": "r²SCAN+U (U = 3 eV on W and 2.7 eV on Mo), with Bader's analysis of the density", "program": "our DFT code", "known_error": "In our tests on over 100 crystals, our DFT code's and VASP's mean charges of an element differed by 0.01 e in the median, and by about 0.3 e at most, in perchlorates, where our DFT code's match a calculation with all the electrons."}, "notes": ["A Bader charge is not an oxidation state: in a salt it's usually smaller, and in an alloy it also counts how the atoms share the space.", "Our own script averages the atoms' charges, and gives any maximum of the density on a bond between two like atoms of a non-metal or metalloid to those atoms.", "The values leave out spin–orbit coupling.", "The remaining notes are on the crystal's structure and ground state.", "The gap in r²SCAN+U may be too narrow, but a U on Mo or W can also open a gap in a crystal that is really a metal.", "The magnetic orders were compared without spin–orbit coupling, which is strong on W, and can change which is lowest.", "r²SCAN+U can choose the wrong magnetic order, or give one to a crystal that really has none."], "caution": "The crystal's structure or ground state is in some doubt; see the notes after the results.", "values": {"mean_charges_e": {"Ca": 1.61, "W": 2.85, "Mo": 1.98, "O": -1.34}, "mean_basin_volumes_Å3": {"Ca": 11.9, "W": 9.5, "Mo": 12.1, "O": 12.9}}, "structure": {"cell": {"a": 9.555, "b": 5.643, "c": 5.609, "beta": 125.7}, "sites": [["Ca", "4i", 0.2508, 0, 0.7771], ["W", "2a", 0, 0, 0], ["Mo", "2d", 0, 0.5, 0.5], ["O", "4i", 0.2349, 0, 0.3418], ["O", "8j", 0.0609, 0.2445, 0.8172]], "relaxed_in": "r²SCAN+U (U = 3 eV on W and 2.7 eV on Mo)", "starting_structure": "a calculated one from the Alexandria database"}, "ground_state": {"method": "r²SCAN+U", "program": "our DFT code", "energy_above_hull_meV_per_atom": 45, "magnetic_order": "ferrimagnetic", "kind_of_order_is_decided_in_this_method": false}, "notes_on_the_results": {"notes": ["The remaining notes are on the crystal's structure and ground state.", "Another structure of this formula, one from the Materials Project in space group P2_1/c, lies 26 meV per atom below the crystal.", "The lowest calculated mixture of competing phases rests on the fitted energy of Mo, with which that metal's compounds are usually off by 0.1 eV for each of its atoms, and seldom by over 0.3. Alloys and other metal-rich compounds of Mo are left out in r²SCAN+U, and one of them might lower the mixture.", "The magnetic order is undecided, since the runs disagree on how the lowest states rank.", "Against the structure on which the magnetic orders were first compared, the lowest one's relaxation strains the crystal by up to 1.9% and shifts atoms by up to 0.05 Å."]}, "run_times": {"this_property": ["Our DFT code, r²SCAN+U single point with Bader charges (10 atoms, 300 k-points, spin-polarised): 30 s on 16 vCPUs (Intel Xeon)."]}}